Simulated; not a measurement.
{"formula": "LaCrSeO6", "space_group": "P-31c", "property": "band gap and magnetic moments under pressure", "method": {"name": "r²SCAN+U (U = 1 eV on Cr), from cells of slightly less and more volume with the shape and atoms relaxed, at 0 K", "program": "dft", "known_error": "In our tests of r²SCAN on nine mostly stiff crystals without moments, the gap's dE/d ln V was on average 1.0 eV from the measured one and its dE/dP 7 meV per GPa, though a soft crystal's error per GPa can be many times that, and those tests say nothing of a magnet's slopes."}, "notes": ["The remaining notes are on the crystal's structure and ground state.", "In our tests on oxides, the gap in r²SCAN with a U missed measured ones by 0.5 eV on average, and was about as often too wide as too narrow.", "r²SCAN+U can choose the wrong magnetic order, or give one to a crystal that really has none."], "structure": {"cell": {"a": 5.02, "c": 10.336}, "sites": [["La", "2b", 0, 0, 0], ["Cr", "2c", "1/3", "2/3", 0.25], ["Se", "2d", "2/3", "1/3", 0.25], ["O", "12i", 0.0247, 0.3871, 0.6498]], "relaxed_in": "r²SCAN+U (U = 1 eV on Cr)", "starting_structure": "a calculated one from the Open Quantum Materials Database"}, "values": {"gap_slope_with_pressure_meV_per_GPa": 12.7, "gap_slope_with_log_volume_eV": -1.95, "least_direct_gap_slope_with_log_volume_eV": -1.86, "log_moment_slope_with_log_volume": 0.14, "hydrostatic_bulk_modulus_GPa": 154}, "ground_state": {"method": "r²SCAN+U", "program": "dft", "energy_above_hull_meV_per_atom": 52, "band_gap_eV": 2.53, "magnetic_order": "antiferromagnetic"}, "notes_on_the_results": {"notes": ["With 2% less and more volume (steps of 0.02 in ln V), and the shape and atoms relaxed, in the same magnetic order, the pressure changes by +3.20 and −2.94 GPa, which is a bulk modulus of 154 GPa. Each 1% of volume changes a by 0.26% and c by 0.49%.", "The r²SCAN+U gap changes by +39 meV when squeezed and by −39 meV when stretched, so dE/d ln V is −1.95 eV and dE/dP is 12.7 meV per GPa.", "The least direct gap changes by +37 meV when squeezed and by −37 meV when stretched, so its dE/d ln V is −1.86 eV and its dE/dP is 12.1 meV per GPa.", "The integral of the spin density's size, which is 0.35 μB per atom, changes by −0.27% when squeezed and by +0.27% when stretched, so d ln m/d ln V is 0.14."]}, "run_times": {"this_property": ["r²SCAN+U relaxation in a fixed cell, 9 runs (36 atoms, 96 k-points, spin-polarised): from 52 s (2 steps) to 1.9 min (5 steps) on 16 vCPUs (AMD EPYC), summing to 13 min.", "r²SCAN+U single point with band energies, 3 runs (36 atoms, 96 k-points, spin-polarised): from 56 s (bands at 43 k-points) to 77 s (bands at 82 k-points) on 16 vCPUs (AMD EPYC), summing to 3.4 min.", "Together these used 4.4 vCPU-hours."]}}